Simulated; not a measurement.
{"formula": "Li4NCl", "space_group": "R-3m", "property": "effective masses", "method": {"name": "r²SCAN without spin–orbit coupling or phonons, as the bare bands' conductivity masses, averaged over each edge's carriers at 300 K", "program": "The DFT code and BoltzTraP2 26.3.1", "known_error": "In our tests against HSE06 with spin–orbit coupling, r²SCAN's mean masses were 8% off for the electrons of 12 semiconductors and 13% off for the holes of nine, which were mostly too light."}, "notes": ["A carrier's mass is the harmonic mean over directions.", "The distance to the next band is the least at one k-point, among the states within 0.1 eV of the edge.", "Values are capped at 50 mₑ. A heavier mass is only rough, and the interpolation's noise can make it far too light.", "Coordinates of k are in the reciprocal axes of the conventional cell.", "The remaining notes are on the crystal's structure and ground state.", "The gap in r²SCAN is typically 20 to 30% too narrow, by our tests."], "values": {"electron_mass_mₑ": 0.45, "electron_masses_by_direction_mₑ": {"in the ab plane": 0.5, "along c": 0.37}, "electron_density_of_states_mass_mₑ": 0.95, "effective_density_of_conduction_states_at_300_K_per_cm3": 2.3e+19, "conduction_bottom_at": "zone-boundary point k = (0, 0.5, 1)", "distance_to_the_next_conduction_band_eV": 2.86, "hole_mass_mₑ": 1.5, "hole_masses_by_direction_mₑ": {"in the ab plane": 0.98, "along c": "over 50"}, "hole_density_of_states_mass_mₑ": 4.4, "effective_density_of_valence_states_at_300_K_per_cm3": 2.3e+20, "valence_top_at": "Γ", "distance_to_the_next_valence_band_eV": 0.0}, "structure": {"cell": {"a": 3.625, "c": 19.713}, "sites": [["Li", "6c", 0, 0, 0.0966], ["Li", "6c", 0, 0, 0.3443], ["N", "3a", 0, 0, 0], ["Cl", "3b", 0, 0, 0.5]], "relaxed_in": "r²SCAN", "starting_structure": "a calculated one from the Materials Project"}, "ground_state": {"method": "r²SCAN", "program": "dft", "energy_above_hull_meV_per_atom": 0, "magnetic_order": "none"}, "notes_on_the_results": {"notes": ["Holes, whose edge lies at Γ: 0.98 mₑ in the ab plane and 140 along c, with a harmonic mean of 1.46. Their density-of-states mass, with all bands and valleys, is 4.39 mₑ. Two bands meet at the edge."]}, "run_times": {"this_property": ["r²SCAN single point with band energies, 5 runs (6 atoms, 196 k-points): from 5 s (bands at 98 k-points) to 8 s (bands at 320 k-points) on 4 vCPUs (AMD EPYC), summing to 32 s.", "BoltzTraP2, band interpolation and Boltzmann transport (6 atoms, 3 bands, 488 irreducible k-points): 9 s on 4 vCPUs (Intel Xeon).", "Together these used 2.7 vCPU-minutes."]}}